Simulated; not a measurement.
{"formula": "Nb2Cr3Ir", "space_group": "P6_3/mmc", "property": "Mössbauer parameters", "of": {"nucleus": "193Ir"}, "method": {"name": "r²SCAN", "program": "dft", "known_error": "These runs use the DFT code's usual PAW data, as the ground state did."}, "notes": ["The hyperfine field rests on the calculated magnetic order, leaves out its orbital and dipolar parts, which can be as large, and isn't given as a value. It has hardly been tested at this nucleus, and may be several times off.", "Spin–orbit coupling is left out, which can move the gradients at and beside Ir. In our tests it moved some heavy elements' by next to nothing, and Bi's in Bi₂Se₃ by over half.", "The gradients are those of the magnetic state, whose order, uneven filling of the orbitals or slight distortion can give a site a gradient or an asymmetry that the structure's symmetry forbids.", "The remaining notes are on the crystal's structure and ground state.", "r²SCAN puts the magnetic metals Cr, Fe and Co too low in energy beside many of their compounds, so one that has been made can seem unstable, most of all where that element is among its competing phases.", "A non-collinear magnetic order, of which none was calculated, may be lower.", "r²SCAN can give a metal moments that are too large, or that the real one lacks, and can choose the wrong order."], "caution": "The crystal's structure or ground state is in some doubt; see the notes after the results.", "structure": {"cell": {"a": 4.94, "c": 8.312}, "sites": [["Nb", "4f", "1/3", "2/3", 0.0675], ["Cr", "6h", 0.8253, 0.6506, 0.25], ["Ir", "2a", 0, 0, 0]], "relaxed_in": "r²SCAN", "starting_structure": "a calculated one from the Alexandria database"}, "values": {"sites": {"Ir": {"isomer_shift_mm_per_s": 2.02, "quadrupole_splitting_mm_per_s": -1.96, "Vzz_1e21_V_per_m2": -12.5, "asymmetry": 0.3, "Vzz_axis": "along c", "contact_hyperfine_field_T": null}}}, "ground_state": {"method": "r²SCAN", "program": "dft", "energy_above_hull_meV_per_atom": 155, "magnetic_order": "antiferromagnetic"}, "notes_on_the_results": {"notes": ["The parameters are for atoms at rest. Velocities are for the γ ray of 73 keV. The splitting has the sign of eQVzz, for the ground level's tabulated quadrupole moment Q of +751 mb (Stone, IAEA, INDC(NDS)-0833, 2021).", "At Ir the calculation gives a contact hyperfine field of zero.", "By Löwdin's projections in the DFT code, Ir's d orbitals hold 7.87 electrons, and dxy + dx²−y² − (dxz + dyz)/2 − dz² is −0.03, with z along the axis of Vzz. These counts move charge from anions to cations, so they compare only between sites with like neighbours, and to about 0.03 electron. A positive imbalance makes Vzz more positive, but uneven p orbitals, which aren't counted, often outweigh it.", "The isomer shift is against Ir metal, from the density at the nucleus by a straight line that is fitted to the measured shifts of 7 sites. So few sites make the known error itself unsure, and five of them are complex ions, which we calculated in salts of our own choice.", "The remaining notes are on the crystal's structure and ground state.", "In its magnetic order, a distortion strains the crystal by up to 2.2% and shifts atoms by up to 0.05 Å, which is averaged out in the structure that is given."]}, "run_times": {"this_property": ["r²SCAN single point with electric field gradients (12 atoms, 1,024 k-points, spin-polarised): 1.8 min on 16 vCPUs (Intel Xeon).", "r²SCAN single point with electric field gradients on a coarser k-mesh as a check (12 atoms, 500 k-points, spin-polarised): 2.8 min on 4 vCPUs (Intel Xeon).", "r²SCAN single point (12 atoms, 600 k-points, spin-polarised): 1.8 min on 16 vCPUs (AMD EPYC).", "Together these used 68 vCPU-minutes."]}}